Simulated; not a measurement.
{"formula": "PtSi", "space_group": "Pnma", "property": "relaxed structure and ground state", "method": {"name": "r²SCAN0", "program": "dft", "in_general": "The crystal is relaxed with density functional theory in a plane-wave PAW code, using r²SCAN0, a hybrid of r²SCAN with a quarter of exact exchange, with spin. DFT starts from a learned potential's guess (PET-MAD or PET-OMat) where that lies near the starting structure, and from the starting structure too where the guess goes far. A few collinear magnetic orders are tried wherever a moment survives, and the relaxation keeps the starting symmetry unless such an order lowers it. All this is at 0 K, for perfectly ordered crystals, without zero-point energy, spin–orbit coupling, a Hubbard U or long-range dispersion forces. Here r²SCAN relaxes each crystal first and searches its magnetic orders. r²SCAN0 then relaxes it again on a coarser k-mesh, and its energy is corrected to the usual mesh by the change that r²SCAN shows between the two. In HSE06, where we tested it, that leaves an error of about 2 meV per atom in an insulator, and up to 20 in a metal. Where both functionals give a crystal no moments and a gap of over 0.15 eV, and r²SCAN shows that the coarser mesh displaces its structure, that is corrected in the same way."}, "notes": ["r²SCAN0 began from r²SCAN's result, and ran on a coarser k-mesh. Its energy is corrected to the usual mesh by the change that r²SCAN shows between the two, which in a metal leaves it uncertain by 5 to 20 meV per atom."], "caution": "Some of these results are doubtful; see the notes after them.", "values": {"volume_Å3_per_atom": 14.76, "density_g_per_cm3": 12.55, "band_gap_eV": 0.0, "magnetic_order": "none"}, "structure": {"cell": {"a": 5.6, "b": 3.555, "c": 5.932}, "sites": [["Pt", "4c", 0.0064, 0.25, 0.1931], ["Si", "4c", 0.3221, 0.25, 0.9191]], "relaxed_in": "r²SCAN0", "starting_structure": "a measured one from the Crystallography Open Database", "before_relaxation": {"space_group": "Pnma", "cell": {"a": 5.577, "b": 3.587, "c": 5.916}, "sites": [["Pt", "4c", 0.0044, 0.25, 0.1922], ["Si", "4c", 0.323, 0.25, 0.917]]}}, "measured": ["Measured at an unlisted temperature: a = 5.577 Å, b = 3.587 Å and c = 5.916 Å (Graeber et al., Acta Crystallographica B 29, 1991, 1973; COD 2106969). The relaxed volume is 0.2% smaller. In the measured cell, the relaxed fractional coordinates put every atom within 0.02 Å of its measured place."], "notes_on_the_results": {"notes": ["Relaxed PtSi: space group Pnma, 8 atoms in the primitive cell, 14.76 Å³ per atom, 12.55 g/cm³", "Neighbours: Pt has 6 Si at 2.40 to 2.64 Å and 4 Pt (2 at 2.88 and 2 at 2.90 Å). Si has 6 Pt at 2.40 to 2.64 Å and 2 Si at 2.84 Å.", "Formation energy: −0.881 eV per atom, from fcc Pt (space group Fm-3m; taken without spin, since in our test a weakly magnetic state that lay 0.09 eV per atom lower on a coarse k-mesh couldn't be kept through a relaxation) and Si (space group Fd-3m).", "Magnetism: no moments. No lower state with moments came from a search in r²SCAN, or from a start with high spins in r²SCAN0.", "r²SCAN had relaxed the crystal to 15.08 Å³ per atom.", "Band gap (r²SCAN0): none, so it is a metal."], "on_the_method": {"caveats": ["Formation energy: −0.881 eV per atom, from fcc Pt (space group Fm-3m; taken without spin, since in our test a weakly magnetic state that lay 0.09 eV per atom lower on a coarse k-mesh couldn't be kept through a relaxation) and Si (space group Fd-3m)."]}}, "run_times": {"this_calculation": ["r²SCAN single point, 7 runs (8 atoms): from 6 s (108 k-points) to 14 s (756 k-points) on 4 vCPUs (Intel Xeon), summing to 71 s.", "r²SCAN relaxation, 2 runs (8 atoms): 12 s (756 k-points, 5 steps) and 13 s (320 k-points, 6 steps) on 16 vCPUs (Intel Xeon).", "r²SCAN0 single point, 3 runs (8 atoms, 108 k-points): from 49 s to 93 s (spin-polarised) on 16 vCPUs (Intel Xeon), summing to 3.9 min.", "r²SCAN0 relaxation (8 atoms, 108 k-points, 5 steps): 2.7 min on 16 vCPUs (Intel Xeon).", "Together these used 1.9 vCPU-hours."]}}